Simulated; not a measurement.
{"formula": "RbHg2TiBr8", "space_group": "P-1", "property": "relaxed structure and formation energy", "method": {"name": "r²SCAN+U+rVV10 (U = 1.4 eV on Ti)", "program": "dft", "known_error": "On oxides and halides with a U in our tests, it missed measured formation enthalpies by 0.03 eV per atom and volumes by 2% on average. Its competing phases and elements may have used any of our builds. Put on one zero, their energies agreed within 0.13 meV per atom in nine of ten, but about one magnetic run in fifty ended in another state."}, "notes": ["The values with spin–orbit coupling rest on a further run, with no atom moved and the spins started along c. All the others leave it out.", "The hull is built from a list of measured and predicted phases of these elements, in the same method. Most of those were relaxed by a learned potential and then loosely by DFT, which in a few left the potential's cell as it was.", "The energies of the metals with a U, and of O₂, F₂ and Cl₂, each have a shift that is fitted to measured formation enthalpies.", "A label such as Br1 counts that element's sites, in the structure's order.", "The formation energy is relative to bcc Rb, solid Hg, Ti's fitted energy and solid Br₂.", "Our list of phases has no other structure of this formula, so none was compared.", "Its gap is called direct or indirect in the zone of the magnetic cell, which is twice as large as the crystal's primitive cell and folds its bands.", "In our tests on five chlorides and bromides, the gap in r²SCAN with a U was up to 1.5 eV too narrow.", "r²SCAN+U+rVV10 can choose the wrong magnetic order, or give one to a crystal that really has none.", "A U can give moments to a compound with one d electron that really has none, as it does the metal SrVO₃, and VO₂, whose ions really pair."], "caution": "Some of these results are doubtful; see the notes after them.", "values": {"formation_energy_eV_per_atom": -1.06, "energy_above_hull_meV_per_atom": 49, "band_gap_eV": 1.55, "gap_is_direct": false, "least_direct_gap_eV": 1.64, "density_g_per_cm3": 5.03, "volume_Å3_per_atom": 32.3, "magnetic_order": "antiferromagnetic", "kind_of_order_is_decided_in_this_method": true, "net_moment_μB_per_formula_unit": 0.0, "formation_energy_with_spin_orbit_eV_per_atom": -1.055, "band_gap_with_spin_orbit_eV": 1.56, "dimensions_of_bonding": 3, "is_polar": false, "nearest_neighbours_Å": {"Ti–Br": 2.5, "Hg–Br": 2.56, "Rb–Br": 3.35}, "neighbours": {"Rb": "8 Br (6 at 3.35 to 3.56 and 2 at 4.00 Å) [2 more Br at 4.39 Å]", "Hg": "5 Br (4 at 2.56 to 2.97 and 1 at 3.35 Å) [1 more Br at 3.66 Å]", "Ti": "6 Br (2 at 2.50 and 4 at 2.65 Å) [TiBr₆ octahedron]", "Br1": "1 Ti at 2.65 Å, 1 Hg at 2.79 Å (Ti–Br–Hg 107°) and 1 Rb at 3.56 Å", "Br2": "1 Ti at 2.50 Å, 1 Rb at 3.35 Å and 1 Hg at 3.35 Å", "Br3": "1 Hg at 2.56 Å and 1 Ti at 2.65 Å (Hg–Br–Ti 97°)", "Br4": "2 Hg at 2.56 and 2.97 Å (94° apart) and 2 Rb at 3.52 and 4.00 Å"}, "shortest_distances_of_other_pairs_Å": {"Hg–Ti": 3.89}, "lowest_mixture_of_other_formulas": [{"formula": "HgBr2", "space_group": "Cmc2_1", "share_of_atoms": 0.375, "formation_energy_eV_per_atom": -0.542, "structure_is_from": "the Materials Project"}, {"formula": "Rb2TiBr6", "space_group": "Fm-3m", "share_of_atoms": 0.375, "formation_energy_eV_per_atom": -1.667, "structure_is_by_analogy": true}, {"formula": "TiBr3", "space_group": "P-1", "share_of_atoms": 0.167, "formation_energy_eV_per_atom": -1.432, "structure_is_from": "the Materials Project"}, {"formula": "HgBr", "space_group": "I4/mmm", "share_of_atoms": 0.083, "formation_energy_eV_per_atom": -0.492, "structure_is_from": "the Materials Project"}], "energy_above_that_mixture_meV_per_atom": 49}, "structure": {"cell": {"a": 6.666, "b": 7.024, "c": 8.918, "alpha": 70.37, "beta": 81.19, "gamma": 83.09}, "sites": [["Rb", "1a", 0, 0, 0], ["Hg", "2i", 0.5103, 0.5214, 0.2188], ["Ti", "1g", 0, 0.5, 0.5], ["Br", "2i", 0.0687, 0.5196, 0.7794], ["Br", "2i", 0.1653, 0.8258, 0.3614], ["Br", "2i", 0.3498, 0.2807, 0.4834], ["Br", "2i", 0.4982, 0.7863, 0.9407]], "relaxed_in": "r²SCAN+U+rVV10 (U = 1.4 eV on Ti)", "before_relaxation": {"source": "a calculated one from the Alexandria database", "space_group": "P-1", "cell": {"a": 6.889, "b": 7.712, "c": 9.484, "alpha": 67.58, "beta": 83.95, "gamma": 84.9}, "sites": [["Rb", "1a", 0, 0, 0], ["Hg", "2i", 0.46, 0.5286, 0.2117], ["Ti", "1g", 0, 0.5, 0.5], ["Br", "2i", 0.1335, 0.4668, 0.7561], ["Br", "2i", 0.213, 0.7765, 0.3534], ["Br", "2i", 0.2786, 0.2757, 0.4535], ["Br", "2i", 0.4557, 0.7769, 0.931]]}}, "notes_on_the_results": {"notes": ["DFT reaches this structure both by itself and after a learned potential has taken the relaxation's first steps. No distortion of lower symmetry was looked for, except any that an order of spins or orbitals brings, so the crystal may be unstable against one.", "The crystal's relaxation moved far from the starting structure.", "Through its 5 Br, Hg shares edges with 1 Hg and 1 Ti, and a corner with 1 Ti. Through its 6 Br, Ti shares edges with 2 Hg, and corners with 2 Hg. That count leaves out Rb.", "The strongest bonds, judged by their lengths, form a three-dimensional network, which would be layers without the Hg–Br bonds of 2.97 Å or more.", "Occupations of the d shells' natural orbitals, out of 1 for each spin, with U = 1.4 eV on Ti: Ti, majority 0.98, 0.32, 0.22, 0.12, 0.11 and minority 0.27, 0.21, 0.10, 0.09, 0.05.", "The electrons with a U may settle in several states, and this is the lowest that a search found in this cell."]}, "run_times": {"relaxation_and_ground_state": ["The learned potential PET-MAD, first guess at the structure, which DFT may not use (12 atoms): 15 s on 4 vCPUs (AMD EPYC).", "r²SCAN+U+rVV10 single point, 28 runs (spin-polarised): from 9 s (12 atoms, 24 k-points) to 66 s (24 atoms, 60 k-points) on 16 vCPUs, summing to 8.3 min.", "r²SCAN+U+rVV10 single point (12 atoms, 32 k-points, light settings): 6 s on 4 vCPUs (AMD EPYC).", "r²SCAN+U+rVV10 search for the lowest filling of the orbitals, 3 runs (spin-polarised, light settings): from 29 s (24 atoms, 4 k-points) to 44 s (12 atoms, 8 k-points) on 4 vCPUs (AMD EPYC), summing to 1.9 min.", "r²SCAN+U+rVV10 relaxation, 3 runs (12 atoms, spin-polarised): from 10 s (18 k-points, 2 steps) to 55 s (18 k-points, 14 steps) on 16 vCPUs (Intel Xeon), summing to 1.7 min.", "r²SCAN+U+rVV10 single point with band energies, 4 runs (24 atoms, spin-polarised): from 33 s (12 k-points, bands at 14 k-points) to 2.1 min (60 k-points, bands at 83 k-points) on 16 vCPUs (Intel Xeon), summing to 4.6 min.", "r²SCAN+U+rVV10+SOC single point with band energies (24 atoms, 12 k-points, bands at 14 k-points): 55 s on 16 vCPUs (Intel Xeon).", "Together these used 4.3 vCPU-hours."]}}